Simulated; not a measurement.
{"property": "core-level binding energies and their shifts (XPS)", "surface": "β-Si₃N₄(0001) with 6.0 OH and 6.0 NH per nm²", "species": "ZrCp(NMe2)3 ((cyclopentadienyl)tris(dimethylamido)zirconium), after a reaction on the surface. It has become C11H24N3Zr (with H from the slab, bonded to the surface's O). Within the slab 1 O–H bond opened.", "structure_from": "r²SCAN+rVV10 in our DFT code relaxed it, after a search with a learned potential. That search was for the whole adsorbate and met this product on the way, so other products may lie lower, and the barrier to it wasn't calculated. In that functional it lies at -1.59 eV from the clean slab and the free adsorbate.", "series": ["Core levels of the products of the adsorption of compounds of Zr on β-Si₃N₄(0001) with 6.0 OH and 6.0 NH per nm², changing the ligands", "Core levels of the products of the adsorption of ZrCp(NMe2)3 on β-Si₃N₄(0001), changing how the surface is ended"], "slab": "The slab was cut from the bulk crystal, with five atomic planes. Its lowest layers are held at the bulk's places, and their cut bonds are capped with H. Its top was annealed with the learned potential PET-MAD-S 1.6, and r²SCAN+rVV10 then chose among several forms. Here its cell has 45 Si, 63 N, 59 H, 9 O, Zr and 11 C in all, on 1.50 nm², which makes 0.67 of the added species per nm². The crystal's own narrow channels run straight through the slab, to its held back. Its lowest empty level lies at its back. The clean face is metastable, as a rearranged form of a slab of 150 atoms lies about 5.2 eV lower in r²SCAN+rVV10.", "definition": "A binding energy is the energy that takes one electron out of that atom's core shell, with the other electrons relaxed and the nuclei held, as in the main line of an X-ray photoelectron spectrum (XPS). It counts from the clean face's vacuum level, with the substrate's own lines held where they are on the clean face, as spectra are aligned in practice. A measured spectrum counts from the sample's Fermi level, and so lies several eV lower, so it's the distances between the lines here, the substrate's included, that compare with one. A shift is this line less the other, so that a positive one is a higher binding energy. Its initial-state part is the change in the depth of the shell's Kohn–Sham level without a hole, and its final-state part is the rest, which is negative where the hole is better screened. Satellites, multiplets and vibrations are left out.", "method": "Plane-wave PAW DFT in VASP 6.6.1, in r²SCAN, HSE06 and PBEsol, all on that one structure, with a cutoff of 450 eV, real-space projectors, Gaussian smearing of 0.05 eV, the Γ point, and the Coulomb kernel cut off across the vacuum. The PAW files are Si_GW, N_GW, H, O, Zr_sv and C. Each energy is the difference of two self-consistent total energies, with and without the hole (ΔSCF). The hole is spherical and has no spin, and the rest of the core is frozen. The runs have no spin. The electron leaves the slab. Our own classical correction turns the thin slab, with a hole in every cell, into a thick solid with one hole. It treats the hole as a charge in a layered dielectric (after Komsa and Pasquarello, Phys. Rev. Lett. 110, 095505, 2013), whose permittivity is the slab's own answer to a field in r²SCAN. With a hole the bands' fillings are held, with few or no empty bands, so VASP's warnings of too few bands and of their order are expected. The energy is minimised until a step gains under 3 meV, or for at most 16 steps (twice, if those still gain over 30), in PBEsol from the ground state's orbitals, and then in each other functional from the last one's. That aims at the state which grows out of the ground state, though where the hole pulls an empty level down, electrons can drift into it. Charges are Bader's, from critic2, and count the hole's own. They're only a rough guide to a shift, since a hole makes its atom's basin swell, and the border between two atoms of one element moves easily. So a species' gain of Bader electrons overstates what the hole draws from the slab, most of all where its atom is bonded to the surface. A bond here is a distance within about 0.4 Å of the sum of two covalent radii.", "scale": "The calculation gives only differences, so each functional is made to match one measured line of each element, which no shift depends on: Zr 3d5/2 at 178.8 eV from the Fermi level in zirconium (as given by the X-Ray Data Booklet), with HSE06 made to match r²SCAN on ZrCl4 gas instead; N 1s at 405.52 eV in NH3 gas (as given by Jana and Herbert, 2023); C 1s at 290.84 eV in CH4 gas (as given by Wang and Chong, 2025); O 1s at 539.9 eV in H2O gas (as given by Ozaki et al., 2016); Si 2p3/2 at 107.1 eV in SiH4 gas (our estimate from the 107.3 eV that Ozaki et al., 2016 give for Si 2p, which we take for the doublet's centre). ", "known_errors": "Our lab check was on OH, water and small molecules on oxides, half of them on TiO₂. r²SCAN missed 14 measured shifts between two lines of one element in one sample by 0.30 eV on average, or 11% of their mean size (HSE06 by 0.31 eV and PBEsol by 0.29 eV), and by 1.1 at most, and had the right sign in 14 of the 14 of 0.2 eV or more. It missed 4 distances between lines of unlike elements by 0.34 eV on average, or 0.16% (HSE06 by 0.26 eV and PBEsol by 0.53 eV), and by 0.5 at most. That met our own marks. It had no case like this one, with such a species on this sort of substrate, so these values' errors may be larger. A transition metal's own line in a compound is less sure: r²SCAN missed 6 measured shifts of Ti, Cr, Fe and Co between gases by 0.45 eV on average, or 18% (HSE06 by 0.30 eV). The scale of Zr is set in a metallic crystal, and carries over to other materials less well. On such scales r²SCAN's binding energies of gases were off from measurements by -0.1 to +0.1 eV for Sn, -1.2 to -0.3 eV for Ti, -1.1 to -0.3 eV for Cr, +0.3 to +0.4 eV for Fe and +0.2 to +0.9 eV for Co (at most 0.3%), and no other element was tested. A distance between such a line and another element's has that error too, and shifts between like compounds should be surer. On the molecules by which we chose the PAW files, r²SCAN's shifts differed on average from those of all-electron PySCF, whose whole core relaxes, by 0.05 eV for Zr (2%; 4 molecules; 0.05 eV in the final-state part alone), 0.04 eV for N (1%; 8 molecules; 0.02 eV in the final-state part alone), 0.05 eV for C (1%; 10 molecules; 0.03 eV in the final-state part alone), 0.03 eV for O (2%; 8 molecules; 0.05 eV in the final-state part alone) and 0.18 eV for Si (7%; 6 molecules; 0.11 eV in the final-state part alone). In tests on a few insulators and semiconductors, a line moved by 0.03 eV on average and 0.16 at most with the holes twice as far apart, at the same coverage (21 holes, in PBEsol); by 0.03 eV on average and 0.10 at most with a thicker slab (9 holes, in PBEsol); by 0.01 eV on average and 0.08 at most with a finer k-mesh (15 holes, in PBEsol); by 0.03 eV on average and 0.13 at most with a cutoff of 600 eV and exact projectors (9 holes, in r²SCAN). Between our thin slabs of one compound, the distance of the substrate's own lines from each other varies by up to about 0.4 eV (0.7 in SrTiO₃). No shift of a surface species from a free molecule was checked against measurements, and such a one also has the error of the face's vacuum level. The lines are for this coverage, and include the field of the species in the other cells. In three PBEsol tests outside metals, a quarter of the coverage moved a line by 0.14 to 0.37 eV, or 14 to 27% of the species' change to the vacuum level. A line also depends on its structure: bonds 0.02 Å shorter moved one molecule's Hf 4f by 0.22 eV.", "substrate": {"about": "Its own lines are of a hole on one atom near the clean slab's middle, which is only 4 Å under its outermost atoms, moved by their initial-state shifts to the mean of that element's atoms there.", "binding_energy_eV": {"Si 2p3/2": {"r²SCAN": 107.09, "HSE06": 107.14, "PBEsol": 106.93}, "N 1s": {"r²SCAN": 402.82, "HSE06": 402.9, "PBEsol": 402.92}}, "standard_deviation_of_those_atoms'_levels_in_r²SCAN_eV": {"Si": 0.03, "N": 0.1}, "electronic_permittivity_in_the_slab's_middle_in_r²SCAN": 4.1, "change_of_the_vacuum_level_from_the_clean_face's_in_r²SCAN_eV": -0.65}, "lines": [{"line": "Zr 3d5/2", "atom": "Zr1", "which_is": "Zr in C11H24N3Zr, bonded to 3 N and 5 C, and to O of the surface", "atoms_like_it_with_itself": 1, "bond_lengths_ang": {"N": [2.06, 2.11, 2.52], "C": [2.52, 2.53, 2.55, 2.55, 2.56], "surface O": [2.25]}, "height_over_the_clean_face's_outermost_heavy_atom_ang": 2.4, "binding_energy_eV": {"r²SCAN": 186.08, "HSE06": 186.02, "PBEsol": 185.76}, "shifts": [{"from": "free ZrCp(NMe2)3's Zr bonded to 3 N and 5 C", "eV": {"r²SCAN": 0.62, "HSE06": 0.63, "PBEsol": 0.58}, "initial-state_part_in_r²SCAN_eV": 1.41, "final-state_part_in_r²SCAN_eV": -0.79}], "in_r²SCAN": {"bader_charge_without_and_with_the_hole_e": [2.33, 2.21], "species'_gain_of_bader_electrons_with_the_hole": 0.14, "correction_for_the_hole's_images_already_included_eV": 2.54}}, {"line": "N 1s", "atom": "N2", "which_is": "N in C11H24N3Zr, bonded to H, 2 C and Zr", "atoms_like_it_with_itself": 1, "bond_lengths_ang": {"H": [1.02], "C": [1.47, 1.47], "Zr": [2.52]}, "height_over_the_clean_face's_outermost_heavy_atom_ang": 2.1, "binding_energy_eV": {"r²SCAN": 405.12, "HSE06": 405.19, "PBEsol": 405.14}, "shifts": [{"from": "the substrate's own line", "eV": {"r²SCAN": 2.29, "HSE06": 2.29, "PBEsol": 2.23}, "initial-state_part_in_r²SCAN_eV": 1.46, "final-state_part_in_r²SCAN_eV": 0.83}, {"from": "free ZrCp(NMe2)3's N bonded to 2 C and Zr (the mean of 3 such atoms, at 402.79 eV in r²SCAN, which lie from 402.59 to 402.92)", "eV": {"r²SCAN": 2.32, "HSE06": 2.38, "PBEsol": 2.15}, "initial-state_part_in_r²SCAN_eV": 2.5, "final-state_part_in_r²SCAN_eV": -0.18}], "in_r²SCAN": {"bader_charge_without_and_with_the_hole_e": [-1.2, -1.21], "species'_gain_of_bader_electrons_with_the_hole": 0.08, "correction_for_the_hole's_images_already_included_eV": 2.45}}, {"line": "C 1s", "atom": "C3", "which_is": "C in C11H24N3Zr, bonded to 3 H and N", "atoms_like_it_with_itself": 6, "bond_lengths_ang": {"H": [1.09, 1.1, 1.1], "N": [1.45]}, "height_over_the_clean_face's_outermost_heavy_atom_ang": 4.9, "binding_energy_eV": {"r²SCAN": 290.63, "HSE06": 290.64, "PBEsol": 290.61}, "shifts": [{"from": "free ZrCp(NMe2)3's C bonded to 3 H and N", "eV": {"r²SCAN": -0.18, "HSE06": -0.16, "PBEsol": -0.19}, "initial-state_part_in_r²SCAN_eV": 0.62, "final-state_part_in_r²SCAN_eV": -0.8}], "in_r²SCAN": {"bader_charge_without_and_with_the_hole_e": [0.38, -0.75], "species'_gain_of_bader_electrons_with_the_hole": 0.08, "range_of_the_like_atoms'_initial-state_shifts_from_this_one_eV": [-0.23, 0.59], "correction_for_the_hole's_images_already_included_eV": 2.7}}, {"line": "N 1s", "atom": "N4", "which_is": "N in C11H24N3Zr, bonded to 2 C and Zr", "atoms_like_it_with_itself": 1, "bond_lengths_ang": {"C": [1.45, 1.45], "Zr": [2.11]}, "height_over_the_clean_face's_outermost_heavy_atom_ang": 3.9, "binding_energy_eV": {"r²SCAN": 402.59, "HSE06": 402.61, "PBEsol": 402.77}, "shifts": [{"from": "the substrate's own line", "eV": {"r²SCAN": -0.24, "HSE06": -0.29, "PBEsol": -0.14}, "initial-state_part_in_r²SCAN_eV": -0.51, "final-state_part_in_r²SCAN_eV": 0.27}, {"from": "free ZrCp(NMe2)3's N bonded to 2 C and Zr (the mean of 3 such atoms, at 402.79 eV in r²SCAN, which lie from 402.59 to 402.92)", "eV": {"r²SCAN": -0.21, "HSE06": -0.2, "PBEsol": -0.22}, "initial-state_part_in_r²SCAN_eV": 0.53, "final-state_part_in_r²SCAN_eV": -0.74}], "in_r²SCAN": {"bader_charge_without_and_with_the_hole_e": [-1.27, -1.2], "species'_gain_of_bader_electrons_with_the_hole": 0.09, "correction_for_the_hole's_images_already_included_eV": 2.62}}, {"line": "N 1s", "atom": "N5", "which_is": "N in C11H24N3Zr, bonded to 2 C and Zr", "atoms_like_it_with_itself": 1, "bond_lengths_ang": {"C": [1.45, 1.45], "Zr": [2.06]}, "height_over_the_clean_face's_outermost_heavy_atom_ang": 2.1, "binding_energy_eV": {"r²SCAN": 402.82, "HSE06": 402.82, "PBEsol": 403.02}, "shifts": [{"from": "the substrate's own line", "eV": {"r²SCAN": 0.0, "HSE06": -0.08, "PBEsol": 0.1}, "initial-state_part_in_r²SCAN_eV": -0.08, "final-state_part_in_r²SCAN_eV": 0.08}, {"from": "free ZrCp(NMe2)3's N bonded to 2 C and Zr (the mean of 3 such atoms, at 402.79 eV in r²SCAN, which lie from 402.59 to 402.92)", "eV": {"r²SCAN": 0.03, "HSE06": 0.01, "PBEsol": 0.03}, "initial-state_part_in_r²SCAN_eV": 0.95, "final-state_part_in_r²SCAN_eV": -0.92}], "in_r²SCAN": {"bader_charge_without_and_with_the_hole_e": [-1.27, -1.2], "species'_gain_of_bader_electrons_with_the_hole": 0.09, "correction_for_the_hole's_images_already_included_eV": 2.48}}, {"line": "C 1s", "atom": "C6", "which_is": "C in C11H24N3Zr, bonded to H, 2 C and Zr", "atoms_like_it_with_itself": 5, "bond_lengths_ang": {"H": [1.08], "C": [1.41, 1.42], "Zr": [2.52]}, "height_over_the_clean_face's_outermost_heavy_atom_ang": 4.0, "binding_energy_eV": {"r²SCAN": 289.8, "HSE06": 289.9, "PBEsol": 289.85}, "shifts": [{"from": "free ZrCp(NMe2)3's C bonded to H, 2 C and Zr", "eV": {"r²SCAN": -0.03, "HSE06": -0.04, "PBEsol": -0.05}, "initial-state_part_in_r²SCAN_eV": 0.72, "final-state_part_in_r²SCAN_eV": -0.75}], "in_r²SCAN": {"bader_charge_without_and_with_the_hole_e": [-0.16, -1.27], "species'_gain_of_bader_electrons_with_the_hole": 0.09, "range_of_the_like_atoms'_initial-state_shifts_from_this_one_eV": [-0.14, 0.06], "correction_for_the_hole's_images_already_included_eV": 2.59}}, {"line": "O 1s", "atom": "O7", "which_is": "surface O bonded to Si, and to Zr of the species", "atoms_like_it_with_itself": 1, "bond_lengths_ang": {"Si": [1.61], "species Zr": [2.25]}, "hydrogen_bonds": ["accepted from N, 2.30 Å from the H", "accepted from N, 2.28 Å from the H"], "height_over_the_clean_face's_outermost_heavy_atom_ang": 0.2, "binding_energy_eV": {"r²SCAN": 535.69, "HSE06": 535.66, "PBEsol": 535.77}, "in_r²SCAN": {"bader_charge_without_and_with_the_hole_e": [-1.55, -0.89], "correction_for_the_hole's_images_already_included_eV": 2.29}}], "agreement_of_the_functionals": {"shifts_whose_sign_they_agree_on": 6, "shifts_whose_sign_they_disagree_on": 0, "other_shifts_within_0.1_eV_of_zero_in_one_or_more": 3, "their_mean_span": "0.08 eV, or 13% of the shifts' mean size"}, "clean_face's_top_atoms'_binding_energies_in_r²SCAN_eV": ["O bonded to H and Si, 0.0 Å deep: 537.84", "N bonded to H and 2 Si, 1.4 Å deep: 403.61", "N bonded to 3 Si, 1.2 Å deep: 402.98", "N bonded to 3 Si, 2.8 Å deep: 403.04"], "structure": {"about": "In Å, with z along the outward normal. The atoms with lines are numbered, and the rest of the species and the slab's nearest atoms follow.", "cell_ang": [[13.158, 0.0, 0.0], [-6.579, 11.395, 0.0], [0.0, 0.0, 25.0]], "atoms": ["Zr1 0.00 0.00 0.00", "N2 -2.46 -0.47 -0.33", "C3 -1.33 -1.30 2.53", "N4 -0.30 -1.43 1.53", "N5 1.92 -0.69 -0.26", "C6 1.08 1.57 1.66", "O7 -0.35 -0.25 -2.20", "H -2.35 -0.30 -1.33", "C -0.94 2.23 0.82", "C 0.05 2.55 -0.14", "C 1.30 2.14 0.38", "C -0.31 1.64 1.93", "H -1.99 2.45 0.73", "H -0.12 3.02 -1.09", "H 2.24 2.24 -0.13", "H 1.82 1.14 2.31", "H -0.79 1.29 2.83", "C -2.79 -1.90 -0.20", "C -3.56 0.38 0.16", "H -2.93 -2.15 0.85", "H -3.72 -2.12 -0.74", "H -1.98 -2.50 -0.59", "H -3.49 0.50 1.24", "H -4.53 -0.06 -0.09", "H -3.50 1.36 -0.30", "C 0.72 -2.30 2.09", "H 1.19 -1.87 2.99", "H 0.28 -3.26 2.40", "H 1.51 -2.52 1.37", "H -1.80 -2.27 2.76", "H -0.93 -0.93 3.49", "H -2.12 -0.62 2.22", "C 1.85 -1.96 -0.96", "C 3.20 -0.51 0.40", "H 2.48 -2.73 -0.49", "H 2.15 -1.88 -2.01", "H 0.84 -2.39 -0.96", "H 3.25 -1.10 1.33", "H 4.03 -0.82 -0.23", "H 3.36 0.54 0.67", "Si -0.80 0.46 -3.58", "H -3.72 -0.20 -2.69", "H 3.74 -2.43 -3.07", "H 0.07 -2.39 -2.88", "O 4.40 -0.40 -2.41", "H 1.76 0.10 -3.05", "H -2.92 -3.60 -2.48", "O -4.59 -0.60 -2.47", "H 2.94 -4.19 -2.47", "H 3.65 0.22 -2.47", "O 2.02 3.18 -2.43", "O -2.21 3.39 -2.41", "O -2.20 -4.24 -2.40", "H -2.82 1.48 -3.12", "N -2.53 0.69 -3.70", "O 2.04 -4.54 -2.35", "N -0.17 2.08 -3.58", "H 0.59 4.70 -3.09", "H 2.93 3.51 -2.58", "N 4.05 -3.13 -3.74", "Si -1.21 3.43 -3.71", "N -0.41 -0.34 -5.10", "N -0.25 -2.79 -3.76", "N 2.02 -1.74 -5.05"]}, "run_times": ["the ground state of a slab in VASP, in PBEsol and then r²SCAN and then HSE06, with its answer to a field (188 atoms): 2,739 s on 16 vCPUs (AMD EPYC).", "a core hole of a slab in VASP, in PBEsol and then r²SCAN and then HSE06, 7 runs (188 atoms): 1,086 to 1,987 s each on 16 vCPUs (AMD EPYC, Intel Xeon)."]}